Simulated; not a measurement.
{"formula": "CaIrSi3", "space_group": "I4mm", "property": "plasma frequency and Fermi velocity", "method": {"name": "r²SCAN", "program": "The DFT code and BoltzTraP2 26.3.1", "known_error": "In our tests on 28 metals, its plasma frequencies missed the measured ones by 13% in the median and were mostly too high, most of all in the magnets Fe and FeSn, at 1.7 and 2.6 times the measured."}, "notes": ["BoltzTraP2 interpolated the bands from 264 irreducible k-points. The sums over the Fermi surface are at 300 K, without spin–orbit coupling. The plasma frequency is Drude's, unscreened. All electrons are taken to have one mean free path λ, which isn't calculated. Correlations that make electrons heavier are left out."], "structure": {"cell": {"a": 4.183, "c": 9.885}, "sites": [["Ca", "2a", 0, 0, 0], ["Ir", "2a", 0, 0, 0.3524], ["Si", "2a", 0, 0, 0.5901], ["Si", "4b", 0, 0.5, 0.2406]], "relaxed_in": "r²SCAN", "starting_structure": "a calculated one from the Materials Project"}, "values": {"plasma_frequency_eV": 4.39, "rms_fermi_velocity_1e5_m_per_s": 5.9, "resistivity_times_mean_free_path_1e-16_ohm_m2": 15.8, "lowest_plasma_frequency_eV": 4.14, "highest_plasma_frequency_eV": 4.86, "resistivity_times_mean_free_path_along_best_axis_1e-16_ohm_m2": 13.1, "resistivity_times_mean_free_path_along_worst_axis_1e-16_ohm_m2": 17.7}, "ground_state": {"method": "r²SCAN", "program": "dft", "energy_above_hull_meV_per_atom": 0, "magnetic_order": "none"}, "notes_on_the_results": {"notes": ["The plasma frequency is 4.14 eV in the ab plane and 4.86 along c, with a root mean square of 4.39.", "The resistivity times λ is 17.7 × 10⁻¹⁶ Ω m² in the ab plane and 13.1 along c, with a harmonic mean of 15.8."]}, "run_times": {"this_property": ["r²SCAN single point with band energies, 3 runs (5 atoms, 512 k-points): from 9 s (bands at 89 k-points) to 12 s (bands at 320 k-points) on 4 vCPUs, summing to 31 s.", "BoltzTraP2, band interpolation and Boltzmann transport, 2 runs (5 atoms, 4 bands): 5 s (264 irreducible k-points) and 6 s (89 irreducible k-points) on 4 vCPUs (AMD EPYC).", "Together these used 2.8 vCPU-minutes."]}}